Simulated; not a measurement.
{"formula": "C24H16N8O12", "space_group": "P-1", "property": "band gap", "method": {"name": "HSE06, without phonons or spin–orbit coupling, but for the values that name the coupling", "program": "dft", "known_error": ""}, "notes": ["HSE06's band edges were sought on its k-mesh, at points where the ground state's bands lie at or near their edges, and where its own levels pointed to a narrower gap. So a place that symmetry doesn't fix is usually taken from those bands, and is only rough.", "Coordinates of k are in the reciprocal axes of the conventional cell."], "values": {"band_gap_eV": 3.03, "gap_type": "indirect", "valence_top_at": "near k = (0.37, 0.03, −0.59)", "conduction_bottom_at": "zone-boundary point k = (0, 0.5, 0)", "least_direct_gap_eV": 3.07, "least_direct_gap_at": "zone-boundary point k = (0.5, −0.5, 0.5)", "band_gap_with_spin_orbit_eV": 3.03}, "structure": {"cell": {"a": 4.567, "b": 9.459, "c": 14.615, "alpha": 106.88, "beta": 94.2, "gamma": 94.55}, "sites": [["C", "2i", 0.0066, 0.2375, 0.1726], ["C", "2i", 0.0539, 0.6692, 0.957], ["C", "2i", 0.071, 0.7123, 0.4491], ["C", "2i", 0.0823, 0.7741, 0.2761], ["C", "2i", 0.0871, 0.1515, 0.654], ["C", "2i", 0.0978, 0.18, 0.5665], ["C", "2i", 0.1415, 0.2391, 0.9939], ["C", "2i", 0.1975, 0.1394, 0.128], ["C", "2i", 0.2383, 0.6323, 0.3808], ["C", "2i", 0.2433, 0.6645, 0.2936], ["C", "2i", 0.2656, 0.141, 0.0367], ["C", "2i", 0.4287, 0.584, 0.2184], ["H", "2i", 0.0501, 0.7553, 0.7556], ["H", "2i", 0.0915, 0.8004, 0.2091], ["H", "2i", 0.1659, 0.5943, 0.9878], ["H", "2i", 0.2034, 0.2438, 0.9247], ["H", "2i", 0.2322, 0.1216, 0.5129], ["H", "2i", 0.2965, 0.0664, 0.1633], ["H", "2i", 0.3038, 0.5786, 0.8126], ["H", "2i", 0.3639, 0.5471, 0.3948], ["O", "2i", 0.1013, 0.2549, 0.4027], ["O", "2i", 0.245, 0.6008, 0.5603], ["O", "2i", 0.2645, 0.0188, 0.7519], ["O", "2i", 0.4143, 0.9758, 0.6099], ["O", "2i", 0.4399, 0.5181, 0.7573], ["O", "2i", 0.4485, 0.6175, 0.144], ["N", "2i", 0.0719, 0.6836, 0.5426], ["N", "2i", 0.116, 0.6698, 0.8692], ["N", "2i", 0.2673, 0.04, 0.6734], ["N", "2i", 0.4607, 0.0493, 0.9823]], "relaxed_in": "r²SCAN+rVV10", "starting_structure": "a measured one from the Crystallography Open Database"}, "ground_state": {"method": "r²SCAN+rVV10", "program": "dft", "energy_above_hull_meV_per_atom": 454, "band_gap_eV": 1.81, "magnetic_order": "none"}, "notes_on_the_results": {"notes": ["Spin–orbit coupling doesn't change the gap in r²SCAN on this structure, and so is taken not to change HSE06's.", "The remaining notes are on the crystal's structure and ground state.", "Its volume ends 8% smaller than in the measured structure from which it began. The calculation leaves out thermal and zero-point expansion."]}, "run_times": {"this_property": ["HSE06 single point with band energies (60 atoms, 20 k-points, bands at 8 k-points): 34 s on 32 vCPUs (AMD EPYC).", "r²SCAN single point, 2 runs (60 atoms): 9 s (20 k-points) and 23 s (96 k-points) on 16 vCPUs (AMD EPYC).", "r²SCAN single point with band energies, 3 runs (60 atoms, 20 k-points): from 13 s (bands at 15 k-points) to 22 s (bands at 101 k-points) on 16 vCPUs (AMD EPYC), summing to 54 s.", "r²SCAN+SOC single point with band energies (60 atoms, 20 k-points, with a search for the band edges over many further k-points): 29 s on 16 vCPUs (AMD EPYC).", "Together these used 49 vCPU-minutes.", "Of these, the runs added for a study of the band edges with spin–orbit coupling (methods run: r²SCAN, r²SCAN+SOC) used 31 vCPU-minutes.", "A calculation may also rest on runs that weren't added for it."]}}